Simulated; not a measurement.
{"formula": "Cr2O3", "space_group": "R-3c", "property": "the optical frequencies, with the atoms that move in each", "method": {"name": "lattice dynamics at Γ, starting from the crystal as relaxed in r²SCAN+U (U = 1 eV on Cr)", "program": "our DFT code", "run_in": "r²SCAN+U", "as_run": ["Our DFT code calculated the vibrations at Γ from displacements in r²SCAN+U, for the relaxed crystal, in its magnetic order."], "in_general": "The harmonic frequencies at the zone centre of the primitive cell are calculated in the ground state's own method and magnetic order, for a metal or an insulator. They leave out the longitudinal shift, anharmonicity and the rest of the zone, so they can't show that a crystal is stable. Against 15 or more crystals' measurements, r²SCAN's and HSE06's highest frequency was typically 2 or 3% off, more if soft. Our DFT code gives the force constants, or VASP the forces on displaced atoms, from which our own scripts take them. The scripts impose the crystal's symmetry and the acoustic sum rule, and find the modes."}, "notes": ["Our DFT code calculated the vibrations at Γ from displacements in r²SCAN+U, for the relaxed crystal, in its magnetic order."], "values": {"lowest_optical_vibration_at_Γ_in_cm⁻¹": 259, "highest_vibration_at_Γ_without_the_longitudinal_shift_in_cm⁻¹": 678}, "structure": {"cell": {"a": 4.966, "c": 13.635}, "sites": [["Cr", "12c", 0, 0, 0.1525], ["O", "18e", 0.3057, 0, 0.25]], "relaxed_in": "r²SCAN+U (U = 1 eV on Cr)", "starting_structure": "a measured one from the Crystallography Open Database"}, "notes_on_the_results": {"notes": ["Optical vibrations at Γ in cm⁻¹, each with the element that has the largest share of its kinetic energy: 259 (96% Cr), 299 (×2, 88% Cr), 299 (92% Cr), 303 (×2, 97% Cr), 352 (×2, 62% O), 396 (×2, 68% Cr), 408 (85% O), 428 (100% Cr), 445 (×2, 95% O), 458 (96% O), 519 (×2, 99% O), 527 (83% O), 531 (×2, 78% O), 539 (92% O), 602 (×2, 95% O), 612 (×2, 92% O), 626 (100% O), 678 (100% O). In a polar crystal these are the transverse frequencies.", "Each element's frequency in cm⁻¹, if one of its atoms moved in every primitive cell, all in step, with the other atoms held, as a root mean square over sites and directions: Cr 332 and O 512. The root mean square of all the frequencies at Γ, with the three acoustic ones as zero, is 448 cm⁻¹."]}, "run_times": {"this_calculation": ["Our DFT code, r²SCAN+U finite-difference Γ-point phonons with their ground state (10 atoms, 98 k-points, spin-polarised): 80 s on 16 vCPUs (Intel Xeon)."]}}